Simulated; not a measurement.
{"formula": "K2LiAlF6", "space_group": "Fm-3m", "property": "lattice thermal conductivity", "of": {"temperature_K": 600}, "method": {"name": "the phonons' Boltzmann equation with three-phonon, four-phonon and isotope scattering, and wave-like tunnelling between branches, on forces from r²SCAN", "program": "The DFT code, phono3py 4.13 and FourPhonon 1.3, with our own scripts for the force constants", "known_error": "In our tests near 300 K, some in PBEsol, crystals that were too anharmonic for this method or had imaginary modes came out at 0.3 to 4 times the measured value."}, "notes": ["Wavevectors q are in the reciprocal axes of the conventional cell.", "The remaining notes are on the crystal's structure and ground state.", "The gap of a halide in r²SCAN is typically 25 to 35% too narrow, by our tests."], "caution": "Some of these results are doubtful; see the notes after them.", "structure": {"cell": {"a": 7.816}, "sites": [["K", "8c", 0.25, 0.25, 0.25], ["Li", "4a", 0, 0, 0], ["Al", "4b", 0.5, 0.5, 0.5], ["F", "24e", 0.2671, 0, 0]], "relaxed_in": "r²SCAN", "starting_structure": "a measured one from the Crystallography Open Database"}, "values": {"conductivity_W_per_m_K": null}, "ground_state": {"method": "r²SCAN", "program": "dft", "energy_above_hull_meV_per_atom": 0, "magnetic_order": "none"}, "notes_on_the_results": {"notes": ["The conductivity isn't settled, since at 600 K the calculated widths of its phonons are on average 14.5% of their frequencies, and we trust this perturbation theory only up to 8%. Without four-phonon scattering, whose calculated rates are unsure once they are so high, the mean width would be 6.2%. The fitted force constants give no imaginary phonon.", "The solution itself came to 1.56 W/(m K), as a mean over directions. That and the figures below may be far off, and count as no values. In our tests, crystals that were too anharmonic mostly came out at 0.4 to 0.9 times their measured conductivities, but CuI at 4 times. The force constants were fitted to the forces in 52 randomly displaced supercells, with Born charges found by perturbation theory with r²SCAN.", "The heat capacity is 3.31 MJ/(m³ K). In displacements as large as classical thermal motion's, the cubic forces are 26% of the harmonic ones. The strongest bonds set that figure, which says little of a loosely held atom. Over all the modes, most of which carry little heat, the phonons' widths are on average 14.5% of their frequencies, and would be 6.2% without four-phonon scattering. Four-phonon collisions make 29% of the scattering of those that carry the heat.", "Half of the heat is carried by phonons below 76 cm⁻¹, and nine tenths below 348, in a spectrum that reaches 653 and whose widest gap runs from 440 to 527. Half is carried by free paths of over 5.0 nm, in modes that hold 0.99% of the heat capacity. Half is carried by phonons that are faster than 3.4 km/s, and half by those that live longer than 1.3 ps. These medians follow whichever modes still carry the heat, so more scattering can raise them.", "By frequency, in steps of 100 cm⁻¹ from zero, the shares of the heat are 70, 17, 1, 5, 1 and 3%, with 3% above 600. By branch, counted from the lowest at each wavevector, the first 6 carry 21, 27, 30, 1, 1 and 2%, and the other 24 together 18%.", "These are the 8 modes with the largest shares of the heat on this mesh of 729 wavevectors, each with its number of equivalent wavevectors, its frequency, speed and lifetime, and their joint share: branch 3 at q = (1/9, 1/9, 1/9), ×8, 50 cm⁻¹, 6.0 km/s, 3.9 ps, 9.8%; branch 3 at q = (1/3, 1/9, 1/9), ×24, 86 cm⁻¹, 5.2 km/s, 1.4 ps, 5.5%; branch 2 at q = (1/3, 1/9, 1/9), ×24, 55 cm⁻¹, 3.4 km/s, 2.4 ps, 4.2%; branch 2 at q = (2/9, 0, 0), ×6, 36 cm⁻¹, 3.7 km/s, 5.9 ps, 4.1%; branch 1 at q = (2/9, 0, 0), ×6, 36 cm⁻¹, 3.7 km/s, 5.9 ps, 4.1%; branch 3 at q = (2/9, 2/9, 0), ×12, 77 cm⁻¹, 5.3 km/s, 1.7 ps, 3.9%; branch 2 at q = (2/9, 2/9, 0), ×12, 51 cm⁻¹, 3.7 km/s, 3.2 ps, 3.6%; branch 2 at q = (4/9, 2/9, 0), ×24, 78 cm⁻¹, 3.2 km/s, 2.1 ps, 2.9%. The modes nearest Γ also stand for the longer waves that the mesh misses, so their shares, and those of the lowest frequencies, depend on the mesh. The four-phonon rates are sampled at random, so the lifetime and share of a mode that is scattered mostly that way can be far off.", "It would be 30% higher without four-phonon scattering, the same with one isotope of each element, and 1% higher by relaxation times. Tunnelling between modes gives 38% of it, or 0.60 W/(m K), which is left out of the shares of the heat above. Our own correction for the longest sound waves, which phono3py's mesh samples poorly, gives 8% of the conductivity. In grains of 100 nm, whose walls scatter every phonon, it is 1.49 W/(m K), or 96% as much. Of the heat in those grains, tunnelling aside, half is carried below 78 cm⁻¹ and nine tenths below 355, and the lowest three branches carry 76%. Tunnelling isn't calculated again for the mean values without four-phonon scattering, with one isotope of each element and in grains, but is held at 0.60 W/(m K).", "By the fitted force constants, the lowest optical mode at Γ is 125 cm⁻¹, with 100% of its kinetic energy on F; and the lowest mode of the waves that double the cell, at L, is 85 cm⁻¹, moving the atoms mostly across the wavevector, with 54% of its kinetic energy on F, 32% on K and 14% on Al.", "At 600 K its phonons are strongly damped. Heat then also shifts their frequencies, which is left out, and can change the value by a third or more.", "A separate calculation of its harmonic spectrum, by frozen waves, found no imaginary mode at its own wavevectors."]}, "run_times": {"this_property": ["Drawing of randomly displaced supercells: 1 s on 4 vCPUs (AMD EPYC).", "r²SCAN single point, 54 runs: from 9 s (30 atoms, 12 k-points) to 29 s (50 atoms, 9 k-points) on 4 vCPUs (AMD EPYC), summing to 18 min.", "r²SCAN single point, 2 runs (50 atoms, 12 k-points): 12 to 14 s each on 16 vCPUs (AMD EPYC).", "r²SCAN DFPT permittivity and Born charges with their ground state (10 atoms, 4×4×4 k-mesh, further k-points of its own for the field's response): 10 s on 4 vCPUs (AMD EPYC).", "phono3py and FourPhonon, phonon Boltzmann transport with three-phonon scattering and randomly sampled four-phonon processes, after a fit of force constants to given forces (10 atoms, 729 three-phonon q-points): 57 s on 16 vCPUs (AMD EPYC).", "Together these used 94 vCPU-minutes."]}}